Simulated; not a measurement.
{"formula": "UCoAl4", "space_group": "P-62m", "property": "Bader charges", "method": {"name": "r²SCAN, with Bader's analysis of the density", "program": "our DFT code", "known_error": "In our tests on over 100 crystals, our DFT code's and VASP's mean charges of an element differed by 0.01 e in the median, and by about 0.3 e at most, in perchlorates, where our DFT code's match a calculation with all the electrons."}, "notes": ["Sites are numbered by element in the order of the structure's list, and are given only where an element's atoms differ by 0.05 e or more.", "A Bader charge is not an oxidation state: in a salt it's usually smaller, and in an alloy it also counts how the atoms share the space.", "Our own script averages the atoms' charges, and gives any maximum of the density on a bond between two like atoms of a non-metal or metalloid to those atoms.", "Electrons between the atoms, as in an electride, count as an atom's unless the density has a maximum there.", "The values leave out spin–orbit coupling.", "The remaining notes are on the crystal's structure and ground state.", "r²SCAN puts the magnetic metals Cr, Fe and Co too low in energy beside many of their compounds, so one that has been made can seem unstable, most of all where that element is among its competing phases.", "A partly filled 5f shell has several states in r²SCAN, and a calculation can end in one that is up to 0.1 eV per atom above the lowest, with another gap and another ranking of the magnetic orders. In our tests, r²SCAN's volumes for metals with moments on uranium ran from 4% too small to 7% too large.", "DFT can miss strong correlation in the 5f bands of uranium, so the real states at the Fermi level may be quite different.", "r²SCAN can give a metal moments that are too large, or that the real one lacks, and can choose the wrong order."], "caution": "The crystal's structure or ground state is in some doubt; see the notes after the results.", "values": {"mean_charges_e": {"U": 1.0, "Co": -2.99, "Al": 0.5}, "charges_of_unlike_sites_e": {"Co1": -4.32, "Co2": -2.33, "Al1": 0.56, "Al2": 0.51, "Al3": 0.46}, "mean_basin_volumes_Å3": {"U": 21.7, "Co": 23.7, "Al": 13.3}}, "structure": {"cell": {"a": 9.13, "c": 4.103}, "sites": [["U", "3f", 0.4062, 0, 0], ["Co", "1a", 0, 0, 0], ["Co", "2c", "1/3", "2/3", 0], ["Al", "3f", 0.7446, 0, 0], ["Al", "3g", 0.1663, 0, 0.5], ["Al", "6k", 0.1845, 0.7039, 0.5]], "relaxed_in": "r²SCAN", "starting_structure": "a measured one from the Crystallography Open Database"}, "ground_state": {"method": "r²SCAN", "program": "our DFT code", "energy_above_hull_meV_per_atom": 25, "magnetic_order": "antiferromagnetic"}, "notes_on_the_results": {"notes": ["The remaining notes are on the crystal's structure and ground state.", "The ground state's moments on uranium are the spins alone, without the orbital moments that spin–orbit coupling brings. The real moments on uranium, and their order, may be quite different, and in many such metals they vanish."]}, "run_times": {"this_property": ["Our DFT code, r²SCAN single point with Bader charges (36 atoms, 6×6×6 k-mesh, spin-polarised): 2.4 min on 16 vCPUs (AMD EPYC)."]}}